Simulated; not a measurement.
{"formula": "FeV16O41", "space_group": "Pmm2", "property": "magnetic ground state among collinear orders", "method": {"name": "r²SCAN+U+rVV10 (U = 2.5 eV on Fe and 1 eV on V)", "program": "dft", "known_error": "On oxides and halides with a U in our tests, it told rightly whether a magnet has a net moment or is an antiferromagnet in 158 of 184, missed measured ordered moments by 0.3 μB on average, and gave an order to 10 of 11 that really have none. Its competing phases and elements may have used any of our builds. Put on one zero, their energies agreed within 0.13 meV per atom in nine of ten, but about one magnetic run in fifty ended in another state."}, "notes": ["The moments are spins alone, and a site's is that within a sphere whose radius is about 0.4 of its atom's shortest bond.", "A label such as V4 counts that element's sites, in the structure's order.", "In our tests on oxides, the gap in r²SCAN with a U missed measured ones by 0.5 eV on average, and was about as often too wide as too narrow."], "caution": "Some of these results are doubtful; see the notes after them.", "structure": {"cell": {"a": 11.457, "b": 14.253, "c": 4.3}, "sites": [["Fe", "1a", 0, 0, 0.2438], ["V", "2e", 0.3495, 0, 0.143], ["V", "2f", 0.3515, 0.5, 0.1369], ["V", "4i", 0.1494, 0.3757, 0.9072], ["V", "4i", 0.1514, 0.1285, 0.8948], ["V", "4i", 0.3515, 0.2507, 0.1312], ["O", "1a", 0, 0, 0.6454], ["O", "1c", 0.5, 0, 0.0432], ["O", "1d", 0.5, 0.5, 0.0257], ["O", "2e", 0.1717, 0, 0.0458], ["O", "2e", 0.3498, 0, 0.5096], ["O", "2f", 0.1823, 0.5, 0.0171], ["O", "2f", 0.3539, 0.5, 0.5032], ["O", "2g", 0, 0.1324, 0.0408], ["O", "2g", 0, 0.3753, 0.014], ["O", "2h", 0.5, 0.2468, 0.0174], ["O", "4i", 0.1476, 0.3758, 0.5407], ["O", "4i", 0.1548, 0.1362, 0.5296], ["O", "4i", 0.1826, 0.2522, 0.0156], ["O", "4i", 0.317, 0.1236, 0.0248], ["O", "4i", 0.321, 0.3752, 0.0269], ["O", "4i", 0.3558, 0.2506, 0.4971]], "relaxed_in": "r²SCAN+U+rVV10 (U = 2.5 eV on Fe and 1 eV on V)", "starting_structure": "a calculated one from the Materials Project"}, "values": {"magnetic_order": "antiferromagnetic", "kind_of_order_is_decided_in_this_method": false, "net_moment_μB_per_formula_unit": 0.0, "site_moments_μB": {"Fe": [3.52, -3.52], "V4": [0.22, -0.22], "O1": [0.41, -0.41], "O4": [0.03, -0.03], "O12": [0.05, -0.05]}, "list_of_orders": [{"order": "parallel spins", "energy_meV_per_magnetic_atom": 0}, {"order": "spins opposed in none of the Fe–Fe pairs at 4.31 Å, all at 11.45 Å and none at 14.26 Å", "energy_meV_per_magnetic_atom": 0.0}, {"order": "spins opposed in none of the Fe–Fe pairs at 4.31 Å, none at 11.45 Å and all at 14.26 Å", "energy_meV_per_magnetic_atom": 0.1}, {"order": "spins opposed in none of the Fe–Fe pairs at 4.31 Å, all at 11.45 Å and all at 14.26 Å", "energy_meV_per_magnetic_atom": 0.1}, {"order": "the ground state's order (spins opposed in all of the Fe–Fe pairs at 4.31 Å, none at 11.45 Å and none at 14.26 Å)", "energy_meV_per_magnetic_atom": 0.4}]}, "ground_state": {"method": "r²SCAN+U+rVV10", "program": "dft", "energy_above_hull_meV_per_atom": 65}, "notes_on_the_results": {"notes": ["The lowest orders lie so close that the rougher and the final runs rank them differently, so the kind of order isn't decided.", "By their coarse meshes of k-points, the list's energies can be several meV off.", "The crystal's relaxation moved far from the starting structure.", "Spins are opposed in all of the Fe–Fe pairs at 4.30 Å. The spins form alternating (001) layers, 4.3 Å apart. The pairs that O bridges at over 140° are V–O–V at 3.47 Å (140°), all parallel.", "This is the lowest state found from nine collinear starts. The list's distances and energies, per Fe, are from rougher runs with fewer k-points, on the structure relaxed from parallel spins. With the two compared states relaxed and with the full k-points, this state lies 1.1 meV per Fe below parallel spins. The list leaves out further states, from +0.4 up.", "The electrons with a U may settle in several states, and this is the lowest that a search found in this cell."]}}